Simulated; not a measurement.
{"formula": "CuAg3Au2", "space_group": "P-1", "property": "Mössbauer parameters", "of": {"nucleus": "197Au"}, "method": {"name": "r²SCAN", "program": "dft", "known_error": "Those of linear gold(I) were 11 to 38% too small, and those of square-planar gold(III) up to 1.9 mm/s off, most of all where the measured one is near zero."}, "notes": ["Spin–orbit coupling is left out, which can move the gradients at and beside Au. In our tests it moved some heavy elements' by next to nothing, and Bi's in Bi₂Se₃ by over half."], "caution": "Some of these results are doubtful; see the notes after them.", "structure": {"cell": {"a": 5.001, "b": 6.448, "c": 6.967, "alpha": 112.32, "beta": 91.98, "gamma": 105.85}, "sites": [["Cu", "2i", 0.1257, 0.1222, 0.3706], ["Ag", "2i", 0.0287, 0.3604, 0.7804], ["Ag", "2i", 0.2929, 0.6183, 0.542], ["Ag", "2i", 0.3763, 0.376, 0.1254], ["Au", "2i", 0.2026, 0.8741, 0.9593], ["Au", "2i", 0.4306, 0.1162, 0.6951]], "relaxed_in": "r²SCAN", "starting_structure": "a calculated one from the Alexandria database"}, "values": {"sites": {"Au1": {"isomer_shift_mm_per_s": null, "quadrupole_splitting_mm_per_s": 0.3, "Vzz_1e21_V_per_m2": 2.61, "asymmetry": 0.66, "Vzz_axis": "at 57° to its shortest bond (to Cu)"}, "Au2": {"isomer_shift_mm_per_s": null, "quadrupole_splitting_mm_per_s": -0.36, "Vzz_1e21_V_per_m2": -3.2, "asymmetry": 0.54, "Vzz_axis": "at 57° to its shortest bond (to Cu)"}}}, "ground_state": {"method": "r²SCAN", "program": "dft", "energy_above_hull_meV_per_atom": 52, "magnetic_order": "none"}, "notes_on_the_results": {"notes": ["The parameters are for atoms at rest. Velocities are for the γ ray of 77.3 keV. The splitting has the sign of eQVzz, for the ground level's tabulated quadrupole moment Q of +547 mb (Stone, IAEA, INDC(NDS)-0833, 2021). A site's number counts its element's sites in the structure's order.", "At Au1 the isomer shift comes out as +0.91 mm/s.", "At Au1, a coarser mesh of k-points changes the quadrupole splitting by 0.04 mm/s.", "At Au2 the isomer shift comes out as +1.21 mm/s.", "At Au2, a coarser mesh of k-points changes the quadrupole splitting by 0.04 mm/s.", "By Löwdin's projections in the DFT code, Au1's d orbitals hold 9.79 electrons, and dxy + dx²−y² − (dxz + dyz)/2 − dz² is 0.00, with z along the axis of Vzz; Au2's d orbitals hold 9.79 electrons, and dxy + dx²−y² − (dxz + dyz)/2 − dz² is 0.00, with z along the axis of Vzz. These counts move charge from anions to cations, so they compare only between sites with like neighbours, and to about 0.03 electron. A positive imbalance makes Vzz more positive, but uneven p orbitals, which aren't counted, often outweigh it.", "The isomer shift is against a source in Pt, from the density at the nucleus by a straight line that is fitted to the measured shifts of 12 sites. It misses those by nearly a fifth of their range, so the shift isn't given as a value."]}, "run_times": {"this_property": ["r²SCAN single point with electric field gradients (12 atoms, 1,053 k-points): 1.8 min on 16 vCPUs (Intel Xeon).", "r²SCAN single point with electric field gradients on a coarser k-mesh as a check (12 atoms, 490 k-points): 48 s on 16 vCPUs (Intel Xeon).", "r²SCAN single point (12 atoms, 480 k-points): 29 s on 16 vCPUs (AMD EPYC).", "Together these used 50 vCPU-minutes."]}}